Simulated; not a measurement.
{"title": "On ScF₃(100) at its fivefold site, one Sc atom takes 3 SCH₃ in exchange for the surface's halide", "sort": "ligand exchange", "process": "A model of a step in thermal atomic layer etching. Materials and reagents are varied systematically, so this pair needn't be a known or workable etch.", "surface": "ScF₃(100) at its fivefold site. The reacting atom is one of the top Sc atoms, chosen for its low coordination. It starts with 5 F as neighbours, of which no F is terminal.", "notation": "Each energy is that of its equation's right side less the left, so it's negative where energy is released. What isn't in square brackets is a gas.", "series": [{"series": "On fluorides and fluorinated surfaces, a metal atom takes 3 SCH₃ in exchange for the surface's halide", "what_changes": "the surface", "here": "ScF₃(100) at its fivefold site"}, {"series": "On ScF₃(100) at its fivefold site, one Sc atom takes 3 of an anionic ligand in exchange for the surface's halide", "what_changes": "the ligand", "here": "SCH₃"}, {"series": "On ScF₃(100) at its fivefold site, one Sc atom takes one SCH₃ after another", "what_changes": "their number", "here": 3}, {"series": "On fluorides and fluorinated surfaces, a metal atom takes as many SCH₃ as its valence", "what_changes": "the surface", "here": "ScF₃(100) at its fivefold site"}], "method": {"slab": "The slab was cut from the crystal, at r²SCAN+rVV10's lattice, as a stoichiometric and nonpolar one whose ending the learned potential PET-MAD chose. Both its sides were relaxed in r²SCAN+rVV10 before its lowest atoms were held. For this record DFT relaxed all but the 35 held atoms of the slab's 120 (Sc₃₀F₉₀), in a periodic cell of 12.72 by 12.72 Å at 90° (1.62 nm²) that is 32.5 Å high.", "dft": "Plane-wave PAW DFT in our DFT code, with a cutoff of 570 eV (around which the plane waves fade out), the Γ point alone, Gaussian smearing of 0.02 eV and a dipole correction. Each gas is one molecule in a box, at the same cutoff. Structures were converged on r²SCAN+rVV10's own forces, to 0.03 eV/Å unless a doubt says otherwise, by our optimiser, in which a learned potential only chooses the next point. Each energy is then a single point with a search for lower electronic states, magnetic ones included. The values in HSE06-D3(BJ), rev-vdW-DF2, RPBE and ωB97M-V are such single points on r²SCAN+rVV10's structures, and not those methods' own minima or saddles. RPBE has no dispersion term, so can put a state that dispersion binds, as it does a large adsorbed molecule, far too high.", "search": "Each changed surface was searched with the potential PET-MAD-S 1.6, learned from r²SCAN without spin, with D3(BJ) added, in 432 to 528 relaxations from random starts, short hot dynamics, ligands placed anew and hops of anions. Only forms in which every ligand is whole and bonded to the reacting atom, and no other metal atom has moved by over 1.6 Å, were counted. Those counts include a deeper search, from new starts and with more moves of anions, for the surface with 2 SCH₃ on its Sc atom and 2 F fewer, the surface with 3 SCH₃ on its Sc atom and 3 F fewer and the surface without its Sc atom and 3 F. The vacancy was also searched without the limit on moves. More starts were then made from these states' forms and their relatives' (with other ligands, or more or fewer, on this slab or a like one), and most were first relaxed and ranked with a second learned potential. Such a start led DFT to the given form of [the surface with 2 SCH₃ on its Sc atom and 2 F fewer], [the surface without its Sc atom and 3 F] and [the surface without its Sc atom and 3 F, with its other metal atoms free to change sites]. This record's counts and times leave out that ranking, and the starts that weren't kept. Molecules' shapes and spins were searched with the learned potential OrbMol-v2. DFT relaxed the lowest one or few of each, and its own lowest is given. A lower form may exist.", "crystal": "The bulk crystal is ScF₃ in the space group Pm-3m, relaxed in r²SCAN+rVV10, with a 5×5×5 mesh of k-points."}, "known_errors": ["This sort missed our check against the temperatures at which chlorosilanes and TiCl₄ begin to etch fluoride powders, which tests only an order. Over 17 cases, the energy of an atom's whole removal from one flat face in r²SCAN+rVV10 put 28 of 38 like pairs (74%) in the measured order, where the mark was 75% and chance gives 50%. Those cases rest on seven slabs, and no other ligand or sort of surface was tested.", "A search with twice the effort and another seed led DFT to a form of one of the changed surfaces over 0.1 eV lower in 11 of 46 repeated cases (by up to 1.33 eV). Those repeats were made without any deeper search. On halides, slabs with 1.5 to 2.1 times the atoms changed 12 cases' energies by 0.076 eV on average (2.1% of their mean size), and by at most 0.22. VASP, on the same structures and where it found the same total moments, changed 26 cases' energies by 0.035 eV on average (1.3% of their mean size), and by at most 0.18. A finer k-mesh changed 24 cases' energies by 0.007 eV on average (0.2% of their mean size), and by at most 0.08.", "With two or more ligands on the atom, one search alone can miss a far lower form. ", "Molecules and crystals passed our check of the changes between like cases, against measured or tabulated enthalpies, which include the vibrations that these energies lack. r²SCAN+rVV10's mean errors, with their shares of the enthalpies' mean size, were 0.17 eV (5%) for 19 sublimations of halides, 0.10 eV (9%) for 13 gaseous dimers and adducts, 0.31 eV (33%) for 9 gas reactions that each exchange two to four F for Cl (half of it from InF₃ alone) and 0.33 eV (35%) for 4 reactions that form gaseous acetylacetonates. In the first two groups its values mostly lie above the enthalpies. On r²SCAN+rVV10's structures the four shares were 4, 8, 50 and 52% in HSE06-D3(BJ); 11, 10, 39 and 46% in rev-vdW-DF2; 43, 42, 41 and 53% in RPBE; 4, 5, 35 and 24% in ωB97M-V.", "Energies are electronic ones, extrapolated to no smearing, with no zero-point, thermal or entropy terms and no spin–orbit coupling. They hold for this slab and coverage, and the slab's size wasn't varied for this case.", "These are differences between minima. No barrier was calculated, nor any decomposition of the ligands, and each gas is the one written molecule, though some would condense or form larger ones."], "doubts": ["Some of these results are doubtful; see the notes after them."], "values": [{"quantity": "energy to take up the last ligand from its acid", "definition": "[the surface with 2 SCH₃ on its Sc atom and 2 F fewer] + CH₃SH → [the surface with 3 SCH₃ on its Sc atom and 3 F fewer] + HF", "eV": {"r²SCAN+rVV10": 1.15, "HSE06-D3(BJ)": 1.08, "rev-vdW-DF2": 1.22, "RPBE": 1.81, "ωB97M-V": 1.17}, "agreement": "The 4 methods with dispersion agree on the sign, and span 0.14 eV, or 12% of r²SCAN+rVV10's value. RPBE, without dispersion, has the same sign as r²SCAN+rVV10."}, {"quantity": "energy for the atom to leave with its ligands", "definition": "[the surface with 3 SCH₃ on its Sc atom and 3 F fewer] → [the surface without its Sc atom and 3 F] + Sc(SCH₃)₃", "eV": {"r²SCAN+rVV10": 5.56, "HSE06-D3(BJ)": 6.0, "rev-vdW-DF2": 5.05, "RPBE": 3.49, "ωB97M-V": 5.73}, "agreement": "The 4 methods with dispersion agree on the sign, and span 0.95 eV, or 17% of r²SCAN+rVV10's value. RPBE, without dispersion, has the same sign as r²SCAN+rVV10."}, {"quantity": "energy for the atom to leave as its plain halide", "definition": "[the starting surface] → [the surface without its Sc atom and 3 F] + ScF₃", "eV": {"r²SCAN+rVV10": 5.04, "HSE06-D3(BJ)": 5.53, "rev-vdW-DF2": 4.78, "RPBE": 4.57, "ωB97M-V": 5.09}, "agreement": "The 4 methods with dispersion agree on the sign, and span 0.75 eV, or 15% of r²SCAN+rVV10's value. RPBE, without dispersion, has the same sign as r²SCAN+rVV10."}, {"quantity": "energy of the whole removal from this site", "definition": "[the starting surface] + 3 CH₃SH → [the surface without its Sc atom and 3 F] + Sc(SCH₃)₃ + 3 HF", "eV": {"r²SCAN+rVV10": 7.84, "HSE06-D3(BJ)": 8.12, "rev-vdW-DF2": 7.62, "RPBE": 7.62, "ωB97M-V": 8.04}, "agreement": "The 4 methods with dispersion agree on the sign, and span 0.50 eV, or 6% of r²SCAN+rVV10's value. RPBE, without dispersion, has the same sign as r²SCAN+rVV10."}, {"quantity": "energy of the vacancy's healing", "definition": "[the surface without its Sc atom and 3 F] → [the surface without its Sc atom and 3 F, with its other metal atoms free to change sites]", "eV": {"r²SCAN+rVV10": -0.47, "HSE06-D3(BJ)": -0.46, "rev-vdW-DF2": -0.44, "ωB97M-V": -0.5}}, {"quantity": "energy of the whole removal from the bulk crystal", "definition": "[one Sc atom's share of the bulk crystal] + 3 CH₃SH → Sc(SCH₃)₃ + 3 HF", "eV": {"r²SCAN+rVV10": 6.56, "HSE06-D3(BJ)": 6.29, "rev-vdW-DF2": 6.11, "RPBE": 5.53, "ωB97M-V": 6.73}, "agreement": "The 4 methods with dispersion agree on the sign, and span 0.62 eV, or 9% of r²SCAN+rVV10's value. RPBE, without dispersion, has the same sign as r²SCAN+rVV10."}], "notes": ["In the search for the surface with 3 SCH₃ on its Sc atom and 3 F fewer, the learned potential met a form 0.31 eV below its own lowest, in which a ligand was no longer bonded to the reacting atom, and which DFT didn't calculate. That form was passed over, so the state may be metastable.", "The energies of leaving and removal are to the vacancy at the atom's own site. Adding the energy of healing gives them once its neighbours have moved. The healed form includes a wider rearrangement of the slab."], "states": {"about": "All of these are r²SCAN+rVV10's, unless a key names another method. An atom's number is its place in the cell, and a bonded neighbour is any atom within about 1.3 times the sum of the covalent radii. A slab's gap and edges are those of the whole thin slab at its k-points, surface states and underside included, so they aren't the material's own. Where a molecule has no bound empty level, its LUMO is a state of its box. The dipole is the whole cell's, and is positive where its positive end is on top. Numbers differ from state to state. Positions are those of the reacting atom, its ligands and their bonded neighbours, or of the atoms around a vacancy, with the vacuum along +z.", "each": [{"state": "the starting surface", "formula": "Sc₃₀F₉₀", "bonded_neighbours_Å": {"Sc23": "F70 1.92, F97 1.98, F98 1.99, F99 1.99, F92 1.99"}, "bonds_that_tie_it_to_the_surface_Å": {"Sc23": [1.92, 1.98, 1.99, 1.99, 1.99]}, "bader_charges_e": {"Sc23": 2.27}, "gap_eV": {"r²SCAN+rVV10": 5.96, "HSE06-D3(BJ)": 7.66}, "band_edges_from_the_vacuum_eV": {"r²SCAN+rVV10": {"highest_filled": -10.08, "lowest_empty": -4.12}, "HSE06-D3(BJ)": {"highest_filled": -11.18, "lowest_empty": -3.52}}, "dipole_e_Å": 0.01, "positions_Å": "Sc23 8.91 1.27 15.91; F70 8.82 1.41 13.99; F92 10.78 0.63 16.08; F97 9.55 3.12 16.28; F98 7.06 1.87 16.30; F99 8.31 -0.61 16.11"}, {"state": "the surface with 2 SCH₃ on its Sc atom and 2 F fewer", "formula": "Sc₃₀C₂H₆S₂F₈₈", "other_starts_relaxed_by_dft_lie_higher_by_eV": [0.18, 0.28, 0.35], "bonded_neighbours_Å": {"Sc23": "F97 2.00, F70 2.01, F98 2.01, F92 2.07, S119 2.66, S124 2.67"}, "bonds_that_tie_it_to_the_surface_Å": {"Sc23": [2.0, 2.01, 2.01, 2.07]}, "ligands'_bonds_to_metal_atoms_Å": ["SCH₃: S119–Sc23 2.66, S119–Sc30 2.59", "SCH₃: S124–Sc23 2.67, S124–Sc26 2.64"], "rise_from_its_starting_place_Å": 0.03, "bader_charges_e": {"Sc23": 2.17, "S119": -0.67, "S124": -0.68, "sum over the ligands": -1.2}, "gap_eV": {"r²SCAN+rVV10": 3.31, "HSE06-D3(BJ)": 4.5}, "dipole_e_Å": 0.8}, {"state": "the surface with 3 SCH₃ on its Sc atom and 3 F fewer", "formula": "Sc₃₀C₃H₉S₃F₈₇", "other_starts_relaxed_by_dft_lie_higher_by_eV": [0.11, 0.15, 0.31], "bonded_neighbours_Å": {"Sc23": "F92 1.99, F70 2.01, F97 2.05, S118 2.63, S123 2.67, S128 2.74"}, "bonds_that_tie_it_to_the_surface_Å": {"Sc23": [1.99, 2.01, 2.05]}, "ligands'_bonds_to_metal_atoms_Å": ["SCH₃: S118–Sc23 2.63, S118–Sc26 2.56", "SCH₃: S123–Sc22 2.62, S123–Sc23 2.67", "SCH₃: S128–Sc23 2.74, S128–Sc24 2.57"], "rise_from_its_starting_place_Å": 0.12, "bader_charges_e": {"Sc23": 2.11, "S118": -0.67, "S123": -0.68, "S128": -0.66, "sum over the ligands": -1.82}, "gap_eV": {"r²SCAN+rVV10": 3.22, "HSE06-D3(BJ)": 4.38}, "band_edges_from_the_vacuum_eV": {"r²SCAN+rVV10": {"highest_filled": -6.14, "lowest_empty": -2.92}, "HSE06-D3(BJ)": {"highest_filled": -6.68, "lowest_empty": -2.29}}, "dipole_e_Å": 1.18, "positions_Å": "Sc22 10.50 5.48 16.02; Sc23 8.87 0.93 16.02; Sc24 7.69 -2.45 16.10; Sc26 4.63 2.77 15.99; F70 8.82 1.55 14.11; F92 10.79 0.40 15.98; F97 8.02 -0.71 15.13; S118 6.57 1.55 17.13; C119 6.87 2.27 18.77; H120 5.91 2.41 19.28; H121 7.47 1.56 19.34; H122 7.40 3.22 18.68; S123 9.67 3.24 17.08; C124 10.93 2.76 18.31; H125 11.11 3.59 18.99; H126 11.85 2.46 17.83; H127 10.56 1.91 18.89; S128 8.50 -0.93 18.01; C129 9.96 -1.71 18.79; H130 9.79 -1.73 19.86; H131 10.09 -2.73 18.43; H132 10.86 -1.14 18.58"}, {"state": "CH₃SH", "formula": "CH₄S", "bonded_neighbours_Å": {"H1": "S2 1.34"}, "bader_charges_e": {"H1": -0.06, "S2": 0.02}}, {"state": "HF", "formula": "HF", "bonded_neighbours_Å": {"H1": "F2 0.92"}, "bader_charges_e": {"H1": 0.72, "F2": -0.72}}, {"state": "the surface without its Sc atom and 3 F", "formula": "Sc₂₉F₈₇", "other_starts_relaxed_by_dft_lie_higher_by_eV": [0.4, 0.5, 0.62, 0.79], "bonded_neighbours_Å": {"Sc13": "F39 1.91, F69 2.00, F68 2.00, F70 2.00, F61 2.01", "Sc25": "F100 1.99, F109 2.03, F77 2.04, F90 2.04, F99 2.08, F101 2.21", "Sc23": "F97 2.00, F108 2.01, F95 2.02, F71 2.03, F92 2.11, F96 2.16", "Sc24": "F74 1.98, F98 2.00, F94 2.00, F108 2.13, F97 2.13, F99 2.14", "Sc28": "F86 2.00, F105 2.01, F106 2.03, F89 2.04, F109 2.11, F100 2.14", "F95": "Sc23 2.02, Sc22 2.11", "F90": "Sc25 2.04, Sc29 2.09"}, "gap_eV": {"r²SCAN+rVV10": 5.6, "HSE06-D3(BJ)": 7.32}, "dipole_e_Å": 0.18, "positions_Å": "Sc13 8.92 1.25 11.89; Sc23 7.74 -3.77 15.88; Sc24 6.18 -6.68 15.83; Sc25 3.96 2.60 15.89; Sc28 1.01 4.07 15.81; F90 2.55 1.25 15.30; F95 9.05 -5.18 15.27"}, {"state": "Sc(SCH₃)₃", "formula": "ScC₃H₉S₃", "other_starts_relaxed_by_dft_lie_higher_by_eV": [0.0], "bonded_neighbours_Å": {"Sc1": "H11 2.20, S2 2.37, S7 2.37, S12 2.40, C8 2.65"}, "bader_charges_e": {"Sc1": 1.8, "S2": -0.58, "S7": -0.53, "S12": -0.64}, "homo_lumo_gap_eV": {"r²SCAN+rVV10": 3.28, "HSE06-D3(BJ)": 4.1}, "positions_Å": "Sc1 7.86 9.15 8.98; S2 8.90 7.25 8.02; C3 10.01 7.19 9.48; H4 9.93 6.21 9.95; H5 11.04 7.37 9.17; H6 9.76 7.94 10.24; S7 6.04 10.07 7.78; C8 7.44 11.13 7.28; H9 7.24 12.17 7.54; H10 7.62 11.04 6.21; H11 8.41 10.90 7.78; S12 8.87 10.39 10.77; C13 7.86 11.92 10.85; H14 7.52 12.06 11.87; H15 8.48 12.77 10.56; H16 6.99 11.87 10.19"}, {"state": "ScF₃", "formula": "ScF₃", "bonded_neighbours_Å": {"Sc1": "F3 1.84, F4 1.84, F2 1.84"}, "bader_charges_e": {"Sc1": 2.16, "F4": -0.72}}, {"state": "the surface without its Sc atom and 3 F, with its other metal atoms free to change sites", "formula": "Sc₂₉F₈₇", "other_starts_relaxed_by_dft_lie_higher_by_eV": [0.77, 0.79, 0.99, 1.0, 1.0, 1.1, 1.26], "bonded_neighbours_Å": {"Sc29": "F69 1.92, F96 1.96, F97 2.02, F91 2.02, F95 2.12", "F95": "Sc22 2.11, Sc29 2.12", "F69": "Sc29 1.92, Sc13 2.10", "F97": "Sc29 2.02, Sc23 2.17", "F96": "Sc29 1.96, Sc25 2.12", "F91": "Sc29 2.02, Sc26 2.12", "Sc26": "F81 1.95, F103 2.03, F104 2.04, F98 2.08, F109 2.09, F91 2.12", "Sc21": "F63 1.96, F105 2.04, F93 2.07, F107 2.10, F108 2.10, F92 2.10"}, "gap_eV": {"r²SCAN+rVV10": 5.53, "HSE06-D3(BJ)": 7.13}, "dipole_e_Å": 1.14}]}, "notes_on_the_results": {"doubts": ["In the surface without its Sc atom and 3 F, 3 atoms that lay over 6 Å from the site have moved by over 0.9 Å, so its energy includes a wider rearrangement, and may depend on the cell.", "Against the bulk crystal the vacancy costs 1.28 eV in r²SCAN+rVV10 but 1.83 in HSE06-D3(BJ), so its form may be peculiar to the former."]}, "run_times": ["r²SCAN+rVV10 relaxation in our DFT code, with the learned potential PET-MAD choosing the steps, 24 runs (116 to 132 atoms): 44 to 362 s each on 16 vCPUs (AMD EPYC, AMD EPYC 9755, Intel Xeon).", "r²SCAN+rVV10 single point in our DFT code, with a search for lower electronic states, 24 runs (116 to 132 atoms): 87 to 501 s each on 16 vCPUs (AMD EPYC, AMD EPYC 9755, Intel Xeon).", "search for low forms with the learned potential PET-MAD and D3(BJ), 7 runs (116 to 132 atoms): 1,150 to 4,259 s each on 16 vCPUs (AMD EPYC, Intel Xeon).", "search for low forms with the learned potential PET-MAD and D3(BJ), 3 runs (116 to 120 atoms): 1,536 to 3,007 s each on 32 vCPUs (AMD EPYC).", "rev-vdW-DF2 single point in our DFT code, with a search for lower electronic states, 5 runs (116 to 132 atoms): 55 to 152 s each on 16 vCPUs (AMD EPYC, AMD EPYC 9755, Intel Xeon).", "RPBE single point in our DFT code, with a search for lower electronic states, 5 runs (116 to 132 atoms): 38 to 125 s each on 16 vCPUs (AMD EPYC, AMD EPYC 9755).", "HSE06-D3(BJ) single point in our DFT code, with a search for lower electronic states, 4 runs (116 to 128 atoms): 18 to 24 s each on one H100.", "ωB97M-V single point in our DFT code, with a search for lower electronic states (120 atoms): 54 s on one H200.", "ωB97M-V single point in our DFT code, with a search for lower electronic states, 3 runs (116 to 128 atoms): 52 to 62 s each on one H100.", "HSE06-D3(BJ) single point in our DFT code, with a search for lower electronic states (132 atoms): 705 s on 16 vCPUs (Intel Xeon).", "a run of our DFT code that needed more memory (132 atoms): 1,237 s on 16 vCPUs (Intel Xeon).", "ωB97M-V single point in our DFT code, with a search for lower electronic states (132 atoms): 1,140 s on 32 vCPUs (AMD EPYC).", "search for a molecule's low forms with the learned potential OrbMol-v2, 4 runs (2 to 16 atoms): 11 to 70 s each on 8 vCPUs (AMD EPYC).", "r²SCAN+rVV10 relaxation of a molecule in our DFT code, with the learned potential OrbMol-v2 choosing the steps, 5 runs (2 to 16 atoms): 12 to 62 s each on 16 vCPUs (AMD EPYC, Intel Xeon).", "r²SCAN+rVV10 single point of a molecule in our DFT code, with a search for lower electronic states, 3 runs (2 to 6 atoms): 32 to 41 s each on 8 vCPUs (AMD EPYC).", "rev-vdW-DF2 single point of a molecule in our DFT code, with a search for lower electronic states, 3 runs (2 to 6 atoms): 18 to 25 s each on 8 vCPUs (AMD EPYC).", "RPBE single point of a molecule in our DFT code, with a search for lower electronic states, 3 runs (2 to 6 atoms): 9 to 13 s each on 8 vCPUs (AMD EPYC).", "HSE06-D3(BJ) single point of a molecule in our DFT code, with a search for lower electronic states, 3 runs (2 to 6 atoms): 19 to 25 s each on 8 vCPUs (AMD EPYC).", "ωB97M-V single point of a molecule in our DFT code, with a search for lower electronic states, 3 runs (2 to 6 atoms): 60 to 85 s each on 8 vCPUs (AMD EPYC).", "r²SCAN+rVV10 single point of a molecule in our DFT code, with a search for lower electronic states, 2 runs (16 atoms): 93 to 110 s each on 16 vCPUs (AMD EPYC 9755, Intel Xeon).", "rev-vdW-DF2 single point of a molecule in our DFT code, with a search for lower electronic states (16 atoms): 26 s on 16 vCPUs (AMD EPYC).", "RPBE single point of a molecule in our DFT code, with a search for lower electronic states (16 atoms): 46 s on 16 vCPUs (Intel Xeon).", "HSE06-D3(BJ) single point of a molecule in our DFT code, with a search for lower electronic states (16 atoms): 11 s on one H100.", "ωB97M-V single point of a molecule in our DFT code, with a search for lower electronic states (16 atoms): 21 s on one H100.", "r²SCAN+rVV10 single point of the bulk crystal in our DFT code, with a search for lower electronic states (4 atoms): 5 s on 16 vCPUs (AMD EPYC).", "rev-vdW-DF2 single point of the bulk crystal in our DFT code, with a search for lower electronic states (4 atoms): 4 s on 16 vCPUs (AMD EPYC).", "RPBE single point of the bulk crystal in our DFT code, with a search for lower electronic states (4 atoms): 5 s on 16 vCPUs (AMD EPYC).", "HSE06-D3(BJ) single point of the bulk crystal in our DFT code, with a search for lower electronic states (4 atoms): 13 s on one H200.", "ωB97M-V single point of the bulk crystal in our DFT code, with a search for lower electronic states (4 atoms): 16 s on one H200."]}